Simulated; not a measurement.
{"formula": "Hf4AlGeN2", "space_group": "P-6m2", "property": "Bader charges", "method": {"name": "r²SCAN, with Bader's analysis of the density", "program": "our DFT code", "known_error": "In our tests on over 100 crystals, our DFT code's and VASP's mean charges of an element differed by 0.01 e in the median, and by about 0.3 e at most, in perchlorates, where our DFT code's match a calculation with all the electrons."}, "notes": ["Sites are numbered by element in the order of the structure's list, and are given only where an element's atoms differ by 0.05 e or more.", "A Bader charge is not an oxidation state: in a salt it's usually smaller, and in an alloy it also counts how the atoms share the space.", "Our own script averages the atoms' charges, and gives any maximum of the density on a bond between two like atoms of a non-metal or metalloid to those atoms.", "Electrons between the atoms, as in an electride, count as an atom's unless the density has a maximum there.", "The values leave out spin–orbit coupling."], "values": {"mean_charges_e": {"Hf": 1.51, "Al": -0.86, "Ge": -1.2, "N": -1.98}, "charges_of_unlike_sites_e": {"Hf1": 1.61, "Hf2": 1.41}, "mean_basin_volumes_Å3": {"Hf": 13.9, "Al": 22.0, "Ge": 21.8, "N": 11.8}}, "structure": {"cell": {"a": 3.198, "c": 13.885}, "sites": [["Hf", "2g", 0, 0, 0.3474], ["Hf", "2h", "1/3", "2/3", 0.1642], ["Al", "1a", 0, 0, 0], ["Ge", "1d", "1/3", "2/3", 0.5], ["N", "2i", "2/3", "1/3", 0.2558]], "relaxed_in": "r²SCAN", "starting_structure": "a calculated one from the Open Quantum Materials Database"}, "ground_state": {"method": "r²SCAN", "program": "our DFT code", "energy_above_hull_meV_per_atom": 114, "magnetic_order": "none"}, "run_times": {"this_property": ["Our DFT code, r²SCAN single point with Bader charges (8 atoms, 900 k-points): 73 s on 4 vCPUs (Intel Xeon)."]}}